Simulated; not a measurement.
{"formula": "Ba2ReO3N", "space_group": "Cmcm", "property": "electric field gradients and quadrupole couplings", "method": {"name": "r²SCAN", "program": "dft", "known_error": "In our tests on 74 crystals, none a known magnet or with a U, 83 quadrupole couplings lay typically 10% from the measured ones, but small ones can be far off, and in four salts with nearly degenerate d orbitals Fe's Mössbauer splittings were mostly 1.6 to 3 times too large."}, "notes": ["The gradients are for atoms at rest. Vzz is the tensor's principal value of largest size. A coupling is the size of eQVzz/h, for the isotope's tabulated quadrupole moment Q (Stone, IAEA, INDC(NDS)-0833, 2021). A site's number counts its element's sites in the structure's order. The gradients are calculated with harder PAW data than usual, which can change the gradients at elements other than Re by about a tenth.", "Spin–orbit coupling is left out, which can move the gradients at and beside Re. In our tests it moved some heavy elements' by next to nothing, and Bi's in Bi₂Se₃ by over half.", "The gradients are those of the magnetic state, whose order, uneven filling of the orbitals or slight distortion can give a site a gradient or an asymmetry that the structure's symmetry forbids. Where it makes a site's atoms differ, the largest is given. An NQR line leaves out the hyperfine field of that order, which would split it.", "The remaining notes are on the crystal's structure and ground state.", "Without a U, r²SCAN can turn an insulating oxide or halide with moments into a metal.", "r²SCAN can give a metal moments that are too large, or that the real one lacks, and can choose the wrong order."], "caution": "Some of these results are doubtful; see the notes after them.", "structure": {"cell": {"a": 13.629, "b": 5.638, "c": 5.602}, "sites": [["Ba", "8g", 0.1474, 0.2361, 0.25], ["Re", "4c", 0, 0.721, 0.25], ["O", "4a", 0, 0, 0], ["O", "8g", 0.1521, 0.7494, 0.25], ["N", "4b", 0, 0.5, 0]], "relaxed_in": "r²SCAN", "starting_structure": "a guess, made by putting other elements into another crystal's structure, and relaxing or resizing it with learned potentials"}, "values": {"sites": {"Ba": {"Vzz_1e21_V_per_m2": -1.46, "asymmetry": 0.79, "isotope": "137Ba", "quadrupole_coupling_size_MHz": 8.33, "highest_NQR_line_MHz": 4.58}, "Re": {"Vzz_1e21_V_per_m2": -9.16, "asymmetry": 0.95, "Vzz_axis": "along c", "isotope": "187Re", "quadrupole_coupling_size_MHz": 429, "highest_NQR_line_MHz": 115}, "O1": {"Vzz_1e21_V_per_m2": 6.36, "asymmetry": 0.29, "isotope": "17O", "quadrupole_coupling_size_MHz": 3.94, "highest_NQR_line_MHz": 1.16}, "O2": {"Vzz_1e21_V_per_m2": 5.94, "asymmetry": 0.09, "isotope": "17O", "quadrupole_coupling_size_MHz": 3.68, "highest_NQR_line_MHz": 1.1}, "N": {"Vzz_1e21_V_per_m2": -2.54, "asymmetry": 0.94, "isotope": "14N", "quadrupole_coupling_size_MHz": 1.26, "highest_NQR_line_MHz": 1.24}}}, "ground_state": {"method": "r²SCAN", "program": "dft", "energy_above_hull_meV_per_atom": 0, "magnetic_order": "ferromagnetic", "kind_of_order_is_decided_in_this_method": false}, "notes_on_the_results": {"notes": ["By Löwdin's projections, Re's d orbitals hold 5.10 electrons, and dxy + dx²−y² − (dxz + dyz)/2 − dz² is −0.01, with z along the axis of Vzz. These counts move charge from anions to cations, so they compare only between sites with like neighbours, and to about 0.03 electron. A positive imbalance makes Vzz more positive, but uneven p orbitals, which aren't counted, often outweigh it.", "At Ba, O1, O2 and N, a coarser mesh of k-points may change the gradient by up to a quarter, or by 0.04 × 10²¹ V/m² where it is small.", "Where the asymmetry is near 1, Vzz's sign and axis say little.", "The remaining notes are on the crystal's structure and ground state.", "The magnetic order is undecided, since the lowest states are too close to rank with confidence."]}, "run_times": {"this_property": ["r²SCAN single point with electric field gradients, 2 runs (14 atoms, spin-polarised, 800 eV cutoff): 63 s (864 k-points) and 1.9 min (420 k-points) on 16 vCPUs.", "r²SCAN single point (14 atoms, 576 k-points, spin-polarised): 23 s on 16 vCPUs (AMD EPYC).", "Together these used 53 vCPU-minutes."]}}